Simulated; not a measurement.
{"formula": "Zn3In5", "space_group": "P-1", "property": "relaxed structure and formation energy", "method": {"name": "r²SCAN", "program": "dft", "known_error": "On alloys and other crystals with few anions or none in our tests, it missed measured formation enthalpies by 0.05 eV per atom and volumes by 1.5% on average. Its competing phases and elements may have used any of our builds. Put on one zero, their energies agreed within 0.13 meV per atom in nine of ten, but about one magnetic run in fifty ended in another state."}, "notes": ["DFT took every step of the relaxation. No distortion of lower symmetry was looked for, except any that an order of spins or orbitals brings, so the crystal may be unstable against one.", "The hull is built from a list of measured and predicted phases of these elements, in the same method. Most of those were relaxed by a learned potential and then loosely by DFT, which in a few left the potential's cell as it was.", "The states at the Fermi level are averaged over about 0.1 eV.", "A label such as Zn1 counts that element's sites, in the structure's order.", "The formation energy is relative to hcp Zn and tetragonal In.", "Our list of phases has no other structure of this formula, so none was compared."], "caution": "Some of these results are doubtful; see the notes after them.", "structure": {"cell": {"a": 7.307, "b": 7.288, "c": 7.148, "alpha": 82.74, "beta": 77.68, "gamma": 79.93}, "sites": [["Zn", "2i", 0.1837, 0.5073, 0.2176], ["Zn", "2i", 0.3513, -0.0172, 0.946], ["Zn", "2i", 0.2259, 0.9148, 0.6662], ["In", "2i", -0.1385, 0.1212, 0.6845], ["In", "2i", -0.0279, 0.7486, 0.9711], ["In", "2i", 0.2087, 0.5285, 0.6078], ["In", "2i", 0.3849, 0.1814, 0.375], ["In", "2i", 0.4535, 0.3541, 0.8871]], "relaxed_in": "r²SCAN", "before_relaxation": {"source": "a calculated one from the Alexandria database", "space_group": "P-1", "cell": {"a": 6.079, "b": 8.032, "c": 8.112, "alpha": 84.78, "beta": 75.39, "gamma": 75.9}, "sites": [["Zn", "2i", 0.1885, 0.4937, 0.1924], ["Zn", "2i", 0.2655, 0.0051, 0.9927], ["Zn", "2i", 0.3007, 0.8103, 0.5043], ["In", "2i", 0.0427, 0.126, 0.7031], ["In", "2i", 0.1315, 0.7082, 0.8761], ["In", "2i", 0.2504, 0.455, 0.5441], ["In", "2i", 0.3629, 0.1277, 0.303], ["In", "2i", 0.4499, 0.3111, 0.8736]]}}, "values": {"formation_energy_eV_per_atom": 0.055, "energy_above_hull_meV_per_atom": 65, "cohesive_energy_eV_per_atom": 2.0, "band_gap_eV": 0.0, "states_at_fermi_level_per_eV_per_atom": 0.34, "unenhanced_sommerfeld_coefficient_mJ_per_K2_per_mol_of_atoms": 0.81, "density_g_per_cm3": 7.02, "volume_Å3_per_atom": 22.79, "magnetic_order": "none", "dimensions_of_bonding": 3, "is_polar": false, "nearest_neighbours_Å": {"Zn–Zn": 2.51, "Zn–In": 2.77}, "neighbours": {"Zn1": "8 In at 2.81 to 2.94 Å", "Zn2": "2 Zn at 2.51 and 2.52 Å (144° apart) and 6 In (5 at 2.80 to 2.90 and 1 at 3.46 Å)", "Zn3": "1 Zn at 2.51 Å and 6 In at 2.77 to 2.93 Å", "In1": "4 Zn at 2.77 to 2.85 Å and 6 In at 3.13 to 3.44 Å", "In2": "5 Zn (4 at 2.80 to 2.94 and 1 at 3.46 Å) and 6 In at 3.24 to 3.56 Å", "In3": "3 Zn (1 at 2.86, 1 at 2.92 and 1 at 2.93 Å) and 5 In at 2.98 to 3.55 Å", "In4": "4 Zn at 2.77 to 2.90 Å and 4 In at 3.14 to 3.52 Å", "In5": "4 Zn at 2.87 to 2.94 Å and 5 In at 2.98 to 3.52 Å"}, "lowest_mixture_of_other_formulas": [{"formula": "ZnIn2", "space_group": "Fm-3m", "share_of_atoms": 0.938, "formation_energy_eV_per_atom": -0.011, "structure_is_from": "Alexandria"}, {"formula": "Zn", "share_of_atoms": 0.062}], "energy_above_that_mixture_meV_per_atom": 65, "lower_form_from_a_second_start": {"space_group": "P-1", "cell": {"a": 6.982, "b": 9.788, "c": 6.599, "alpha": 71.33, "beta": 62.33, "gamma": 65.52}, "sites": [["Zn", "2i", 0.3972, 0.5105, 0.2176], ["Zn", "2i", 0.216, 0.0056, 0.8949], ["Zn", "2i", 0.408, 0.6437, 0.489], ["In", "2i", -0.0576, 0.1171, 0.6268], ["In", "2i", 0.13, 0.7127, 0.9576], ["In", "2i", -0.0128, 0.5757, 0.7009], ["In", "2i", 0.4104, 0.178, 0.4382], ["In", "2i", 0.4103, 0.1888, 0.949]]}}, "notes_on_the_results": {"notes": ["The crystal's relaxation moved far from the starting structure.", "Started from a learned potential's guess instead, DFT relaxes the crystal into another form, with space group P-1 and 22.43 Å³ per atom, which is 20 meV per atom lower, and which the energy above the hull doesn't count.", "Neighbours in that form: Zn1 has 3 Zn (1 at 2.57, 1 at 2.58 and 1 at 2.60 Å) and 6 In at 2.84 to 3.39 Å. Zn2 has 1 Zn at 2.71 Å and 8 In at 2.84 to 3.03 Å. Zn3 has 3 Zn (1 at 2.55, 1 at 2.57 and 1 at 2.60 Å) and 5 In at 2.80 to 2.91 Å. In1 has 3 Zn (1 at 2.81, 1 at 2.84 and 1 at 2.85 Å) and 5 In at 2.89 to 3.39 Å. In2 has 5 Zn at 2.84 to 3.03 Å and 5 In at 3.13 to 3.40 Å. In3 has 3 Zn (1 at 2.87, 1 at 2.91 and 1 at 3.18 Å) and 6 In at 3.13 to 3.33 Å. In4 has 4 Zn at 2.80 to 3.09 Å and 6 In at 3.13 to 3.41 Å. In5 has 4 Zn (3 at 2.82 to 2.94 and 1 at 3.39 Å) and 6 In at 3.20 to 3.41 Å.", "The other values and the later notes are of the crystal, and not of that form.", "No lower state came from starting with parallel spins."]}, "run_times": {"relaxation_and_ground_state": ["The learned potential PET-MAD, first guess at the structure, which DFT may not use (16 atoms): 13 s on 4 vCPUs (Intel Xeon).", "r²SCAN single point, 10 runs (16 atoms): from 8 s (96 k-points, light settings) to 62 s (280 k-points) on 16 vCPUs, summing to 3.0 min.", "r²SCAN relaxation, 10 runs (16 atoms): from 23 s (48 k-points, 5 steps) to 3.0 min (280 k-points, 32 steps) on 16 vCPUs, summing to 10 min.", "r²SCAN single point with band energies (16 atoms, 140 k-points, bands at 364 k-points): 31 s on 16 vCPUs (AMD EPYC).", "Together these used 3.7 vCPU-hours."]}}